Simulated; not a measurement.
{"formula": "Ni8Pd", "space_group": "I4/mmm", "property": "orbital make-up of the electronic states", "method": {"name": "r²SCAN, with Löwdin's projections of the states", "program": "our DFT code", "known_error": "In our tests on 61 crystals, our DFT code and VASP agreed within 0.05 eV on a centre and 1 point on a share nine times in ten, but another choice of orbitals often changes a share by 10 to 60% of itself, and typically moves a centre by 0.1 eV, or by 0.3 for an early metal's d and 0.7 for a metal's p."}, "notes": ["Our DFT code projects the states on free atoms' orbitals, made orthogonal by Löwdin's method, and our own script averages over energy, so counts and shares are approximate.", "A shell's centre is the mean energy of the middle 80% of its filled states, over all its element's atoms, and its marks are the means around their 10% and 90% points. Its count includes its share of the bonds, so a formally empty shell has one too.", "Energies are from the Fermi level, and states are counted down to −12 eV. A shell may have gaps between its marks, so its centre is a mean and needn't be a level. Weight in a distant band can pull a mark far out, and the centre too.", "Densities of states are of both spins, and are converged to about 5%, except beside narrow peaks and in dips. Those at the Fermi level are averaged over about 0.1 eV, so beside a steep edge they take in its tail.", "The rest of the states lies in shells that aren't named, such as most elements' outer s, or in no orbital, as between the atoms. Most metals' empty p shells aren't projected on, so their neighbours' counts and shares take in part of that weight.", "The remaining notes are on the crystal's structure and ground state.", "r²SCAN can give a metal moments that are too large, or that the real one lacks, and can choose the wrong order."], "structure": {"cell": {"a": 7.509, "c": 3.529}, "sites": [["Ni", "8h", 0.3278, 0.3278, 0], ["Ni", "8i", 0.3384, 0, 0], ["Pd", "2a", 0, 0, 0]], "relaxed_in": "r²SCAN", "starting_structure": "a calculated one from the Alexandria database"}, "values": {"filled_shells": {"Ni 3d": {"electrons_per_atom": 8.8, "centre_eV": -2.33, "lower_mark_eV": -4.4, "upper_mark_eV": -0.8}, "Pd 4d": {"electrons_per_atom": 9.3, "centre_eV": -3.79, "lower_mark_eV": -5.5, "upper_mark_eV": -1.2}}, "states_at_the_fermi_level_per_eV_per_atom": 1.18, "mean_states_per_eV_per_atom_in_ranges_from_the_fermi_level": {"−1.5 to 0 eV": 1.73, "−0.3 to 0 eV": 1.0, "0 to 0.3 eV": 1.5, "0 to 1.5 eV": 0.67}, "shares_at_the_fermi_level_percent": {"Ni 3d": 89, "Pd 4d": 4, "the rest": 7}, "states_at_the_fermi_level_per_eV_per_atom_of_its_element": {"Ni 3d": 1.18, "Pd 4d": 0.45}}, "ground_state": {"method": "r²SCAN", "program": "our DFT code", "energy_above_hull_meV_per_atom": 23, "magnetic_order": "ferromagnetic"}, "notes_on_the_results": {"notes": ["Within 1.5 eV of the Fermi level the density of states, per eV and atom and averaged over about 0.1 eV, is highest (3.26) at −1.20 eV. Within 1.5 eV of the Fermi level it is lowest (0.27) at the upper end of that range."]}, "run_times": {"this_property": ["Our DFT code, r²SCAN single point with density of states (9 atoms, 11×11×11 k-mesh, 21×21×21 k-mesh for the density of states, spin-polarised): 86 s on 16 vCPUs (AMD EPYC)."]}}